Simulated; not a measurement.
{"formula": "SrLaMg4", "space_group": "F-43m", "property": "plasma frequency and Fermi velocity", "method": {"name": "r²SCAN", "program": "The DFT code and BoltzTraP2 26.3.1", "known_error": "In our tests on 28 metals, its plasma frequencies missed the measured ones by 13% in the median and were mostly too high, most of all in the magnets Fe and FeSn, at 1.7 and 2.6 times the measured."}, "notes": ["BoltzTraP2 interpolated the bands from 120 irreducible k-points. The sums over the Fermi surface are at 300 K, without spin–orbit coupling. The plasma frequency is Drude's, unscreened. All electrons are taken to have one mean free path λ, which isn't calculated. Correlations that make electrons heavier are left out."], "structure": {"cell": {"a": 8.936}, "sites": [["Sr", "4a", 0, 0, 0], ["La", "4c", 0.25, 0.25, 0.25], ["Mg", "16e", 0.6236, 0.6236, 0.6236]], "relaxed_in": "r²SCAN", "starting_structure": "a calculated one from the Alexandria database"}, "values": {"plasma_frequency_eV": 2.95, "rms_fermi_velocity_1e5_m_per_s": 4.01, "resistivity_times_mean_free_path_1e-16_ohm_m2": 23.6}, "ground_state": {"method": "r²SCAN", "program": "dft", "energy_above_hull_meV_per_atom": 17, "magnetic_order": "none"}, "notes_on_the_results": {"notes": ["On their own k-mesh, these sums have 0.62 states per eV and atom at the Fermi level."]}, "run_times": {"this_property": ["r²SCAN single point with band energies, 3 runs (6 atoms, 7×7×7 k-mesh): from 9 s (bands at 22 k-points) to 17 s (bands at 56 k-points) on 4 vCPUs (AMD EPYC), summing to 42 s.", "r²SCAN single point with band energies, 2 runs (6 atoms, 7×7×7 k-mesh, bands at 320 k-points): 10 to 12 s each on 16 vCPUs (AMD EPYC).", "BoltzTraP2, band interpolation and Boltzmann transport, 3 runs (6 atoms, 6 bands): from 5 s (22 irreducible k-points) to 6 s (120 irreducible k-points) on 4 vCPUs (AMD EPYC), summing to 17 s.", "Together these used 9.8 vCPU-minutes."]}}